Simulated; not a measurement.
{"formula": "C22H24N4O4Zn", "space_group": "P-1", "property": "point defect", "of": {"defect": "O vacancy", "site": ["O", "2i", 0.1168, 0.8218, 0.1417]}, "method": {"name": "HSE06 supercell at one k-point, with the atoms held where r²SCAN+rVV10 left them after a search in PBEsol, and corrected for its size", "program": "VASP 6.6.1, with our DFT code for the band gap and the permittivities, and pydefect 0.10.1 for the correction", "known_error": "Seven anion vacancies' levels were 0.5 eV from measured ones on average."}, "notes": ["Charges from +2 to −2 were calculated, in a supercell of 110 atoms whose images lie 9.2 Å apart. There, at one mean-value k-point, away from Γ, VASP relaxed eleven defect structures with PBEsol, and then, with r²SCAN+rVV10, the best at each charge that the defect held. A relaxation stops, often at its first step in the second functional, once it is predicted to gain under 4 meV more in the first or 8 meV in the second, and that gain is counted. One that runs out of steps may have up to 50 meV left. The size correction (after Kumagai and Oba) uses a static permittivity of 3.2 to 5.0 by axis. Of two sites it is on the one that is lowest at a charge of 0, by 0.03 eV in PBEsol. Its other charges were started only there, and on another site its levels may differ.", "Only the nearest neighbours are listed, so longer bonds may be left out.", "The remaining notes are on the crystal's structure and ground state.", "The gap in r²SCAN+rVV10 is typically 20 to 30% too narrow, by our tests."], "caution": "Some of these results are doubtful; see the notes after them.", "values": {"host_band_gap_eV": 2.87, "stable_charges": [2, 0], "transition_levels": [{"charges": "+2/0", "above_valence_band_eV": 0.64, "below_conduction_band_eV": 2.22}]}, "structure": {"cell": {"a": 6.877, "b": 8.17, "c": 9.803, "alpha": 82.42, "beta": 73.13, "gamma": 75.07}, "sites": [["N", "2i", 0.0771, 0.0431, 0.4933], ["N", "2i", 0.2708, 0.8917, 0.8213], ["H", "2i", 0.0796, 0.6785, 0.4084], ["H", "2i", 0.0772, 0.4793, 0.3533], ["H", "2i", 0.0952, 0.7566, 0.7658], ["H", "2i", 0.162, 0.4688, 0.7777], ["H", "2i", 0.1966, 0.956, 0.2887], ["H", "2i", 0.2992, 0.5689, 0.2829], ["H", "2i", 0.3273, 0.3784, 0.0942], ["H", "2i", 0.3037, 0.2391, 0.5286], ["H", "2i", 0.35, 0.5, 0.9281], ["H", "2i", 0.3652, 0.6577, 0.5417], ["H", "2i", 0.471, 0.0169, 0.862], ["H", "2i", 0.5148, 0.2943, 0.9408], ["Zn", "1a", 0, 0, 0], ["C", "2i", 0.0409, 0.696, 0.2], ["C", "2i", 0.1145, 0.3577, 0.8369], ["C", "2i", 0.1287, 0.5972, 0.3184], ["C", "2i", 0.2018, 0.2901, 0.9511], ["C", "2i", 0.2113, 0.0284, 0.37], ["C", "2i", 0.2445, 0.7916, 0.734], ["C", "2i", 0.3566, 0.3727, 0.9793], ["C", "2i", 0.3956, 0.7379, 0.6093], ["C", "2i", 0.3915, 0.1019, 0.3382], ["C", "2i", 0.4216, 0.2061, 0.4293], ["C", "2i", 0.4506, 0.9405, 0.787], ["O", "2i", 0.1168, 0.8218, 0.1417], ["O", "2i", 0.164, 0.1614, 0.0329]], "relaxed_in": "r²SCAN+rVV10", "starting_structure": "a measured one from the Crystallography Open Database"}, "ground_state": {"method": "r²SCAN+rVV10", "program": "our DFT code", "energy_above_hull_meV_per_atom": 207, "magnetic_order": "none"}, "notes_on_the_results": {"notes": ["VASP then ran HSE06 on three of the defect's structures and on the perfect cell, with the atoms held. Those are the states that were stable in r²SCAN or might become so, and the hybrid hasn't tested any other charge. The valence-band top is the perfect cell's highest level, moved by r²SCAN's step from its k-point to the true top, and the gap of 2.9 eV is HSE06's by our DFT code.", "As the Fermi level rises through the gap, the defect's charge goes from +2 to 0. (+2/0) lies 0.64 eV above the valence-band top and 2.22 eV below the conduction-band bottom. It takes more than one electron at once (negative U), and there the charge +1 lies 0.21 eV higher. No negative state was found to be stable in the gap.", "Counting from the valence-band top, the study from r²SCAN+rVV10's energies, in the same gap, has (+2/0) at 0.60 eV.", "At a charge of 0, its nearest C (at first 1.27 Å away) moves about 0.2 Å inwards. At a charge of +2, one H atom nearby moves 2.2 Å, and then has 1 N at 1.03 Å, while one other H atom moves 1.9 Å.", "HSE06 often makes so wide a gap too narrow, by a few tenths of an eV or, in the widest, by over 2 eV, so levels may lie further from one edge or both than is given, and one just inside the true gap may be missed.", "The remaining notes are on the crystal's structure and ground state.", "Its volume ends 7% smaller than in the measured structure from which it began. The calculation leaves out thermal and zero-point expansion."]}, "run_times": {"this_property": ["Our DFT code, r²SCAN single point, 2 runs (55 atoms): 8 s (18 k-points) and 20 s (96 k-points) on 16 vCPUs (AMD EPYC).", "Our DFT code, r²SCAN single point with band energies, 3 runs (55 atoms): from 11 s (18 k-points, bands at 30 k-points) to 22 s (18 k-points, bands at 92 k-points) on 16 vCPUs, summing to 48 s.", "Our DFT code, HSE06 single point with band energies (55 atoms, 18 k-points, bands at 2 k-points): 3.2 min on 32 vCPUs (Intel Xeon).", "Our DFT code, r²SCAN DFPT Γ-point phonons, permittivity and Born charges with their ground state (55 atoms, 32 k-points, further k-points of its own for the field's response): 3.3 min on 16 vCPUs (Intel Xeon).", "pydefect, finite-size charge corrections, 13 runs: 2 to 3 s each on 4 vCPUs, summing to 28 s.", "Its runs, timed or not, include those on the perfect crystal, and the semilocal search for the defect's structures."]}}